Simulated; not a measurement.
{"formula": "SnO2", "crystal": "SnO2", "space_group": "P4_2/mnm", "property": "how much a point defect lowers the lattice thermal conductivity", "of": {"defect": "V on Sn's site", "site": "2a (0, 0, 0)", "charge": 1, "unpaired_electrons": 0, "guest's_distance_from_that_site_in_r²SCAN_Å": 0.0, "masses_amu": {"V": 50.9, "Sn": 118.7}, "1e20_per_cm3_as_percent_of_the_atoms": 0.12}, "series": ["Defects on Sn's site in SnO2, at a charge of +1, as scatterers of heat", "V on Sn's site in SnO2, at each charge, as a scatterer of heat", "V on Sn's site in different crystals, at a charge of +1, as a scatterer of heat"], "method": {"programs": "VASP 6.6.1 for the forces, phono3py 4.13 for three-phonon scattering and the Boltzmann equation, FourPhonon 1.3 for four-phonon scattering, and our own scripts for the sum over the three lowest branches, isotope scattering (by Tamura's formula), relaxations, force constants and T-matrix", "steps": ["The defect's spin and starting structure were taken from a separate search of ours in VASP, among several structures. By that search's energies in r²SCAN, set against HSE06's band edges, this is its stable charge for Fermi levels from 0 to 1.68 eV above the valence-band top, in a gap of 2.85 eV.", "It was relaxed in r²SCAN in supercells of 72 and 192 sites, and from r²SCAN's structure in HSE06 and in PBEsol in 72, each at that method's own lattice constants, in a uniform background charge. Its distances and stretching constants are given for the large supercell in r²SCAN, and for the small one in the other two.", "In each of those, force constants were calculated for the guest and its first neighbours, and for any far-moved or spin-bearing atoms and their neighbours, by moves of ±0.02 Å, with symmetry used for equivalent atoms. In r²SCAN's small supercell that was done for the nearest 9 atoms, out to about the second neighbours, and every method takes the outer ones' part from there. HSE06 and PBEsol take the change from the small supercell to the large one from r²SCAN. Further out, to about 9 Å, the change in the force constants comes from the defect's strain and the pure crystal's third-order constants.", "Each phonon's rate of scattering is the T-matrix's, which holds to all orders for one defect in an endless crystal (after Mingo and others, 2010). It's averaged over the defect's orientations, multiplied by the concentration, and added to the phonon's other rates. A rate that is given for a frequency is a weighted mean over the phonons within about 12% of it, each scaled to it as the fourth power (or within about 20% and as the square, for the pure crystal's). So near a sharp resonance it can be far from the rate at that very frequency. Mass and bonds interfere, so their separate parts don't add up to the whole. A resonance here is a frequency at which one scattering channel's phase shift rises through an odd multiple of π/2, where that channel scatters as strongly as it can. It may be sharp or very broad, and is counted only if the shift goes on by at least 0.1π before it falls back. The shifts are found with the crystal's spectrum smoothed over about 0.2% of its highest frequency, so a resonance that needs a sharper feature of that spectrum, such as a flat band's edge, isn't counted. In 200 tests on coarser grids of frequencies and wavevectors, 96% gave the same result within 3%. In the others the lowest resonance moved by up to 60%, or was found on only one grid.", "The pure crystal was relaxed in each method, at 0 K and with no thermal expansion. HSE06's was relaxed in r²SCAN with the hybrid's change in the forces and stress added, as found in a supercell of 72 atoms.", "Its harmonic force constants come from moving each atom by ±0.02 Å, in r²SCAN in a supercell of 192 atoms. HSE06's and PBEsol's are those, plus the method's own difference from r²SCAN in 72 atoms. Each supercell has one k-point, away from Γ, and a cutoff of 420 eV. The dipoles' long-range part has VASP's Born charges in PBEsol, and the electronic permittivity in r²SCAN from our DFT code. It's multiplied by 1.06 in HSE06 and 0.89 in PBEsol, as fitted to their distant force constants.", "Its third- and fourth-order constants were fitted to the forces in small, randomly shaken supercells, in r²SCAN and in PBEsol. HSE06 has no fit of its own. It takes r²SCAN's, with the third order multiplied by 1.00, the ratio of the two methods' cubic forces in one shaken supercell.", "The conductivity is the lattice's alone, with three-phonon, four-phonon and natural isotope scattering, and is a mean over directions unless one is named. Relaxation times were summed over a mesh of 7,225 wavevectors, except in the three lowest branches, which our own script summed over 6,000 distinct ones that crowd towards Γ. There the three- and four-phonon rates are interpolated, with the three-phonon ones near Γ calculated on meshes two and four times as fine. For longer waves than were calculated, both are taken to fall as the square of the frequency. What the full solution of the Boltzmann equation adds to the relaxation times' result was taken from a mesh of 1,053 wavevectors, and the tunnelling between branches was added."], "known_error": "This method missed our pass mark against measurements at 300 K. For 11 impurities that give few free carriers, r²SCAN's added thermal resistivity is typically off by a factor of 1.6, either way, where the mark was 1.5. The worst three are off by 2.5 to 3, and the conductivity itself typically by 22%. Of 21 pairs of their samples that differ clearly, 15 are in the right order. A twelfth impurity gave no result. No oxide is in that check. It's much worse for dopants that give free carriers. For five in Si, 3C-SiC and GaN, the measured added resistivity is typically four times r²SCAN's, and can be far more, probably because the carriers' own scattering is left out. So these values aren't those of a crystal with that many free carriers. The change in the force constants is cut off beyond the nearest atoms, in every method alike. Against r²SCAN's own forces for a frozen sound wave, on ten dopants, that put the bonds' part of the scattering off by about 10% in the middle of the acoustic band, and by a typical factor of 1.5 (2.7 at worst) at the lowest frequencies tested, either way. Against published calculations of 12 defects, r²SCAN's added resistivity is within 40% for nine. For three shallow dopants it's about two to four times smaller than theirs, which we haven't explained."}, "results": {"r²SCAN": {"mean_conductivity_at_300_K_without_free_carriers_W_per_m_K": {"pure": 47.4, "1e17 per cm³": 47.4, "1e18 per cm³": 47.2, "1e19 per cm³": 45.7, "1e20 per cm³": 36.8, "1e21 per cm³": 18.7}, "defects_per_cm3_that_lower_it_by": {"a tenth": 3.3e+19, "half": 5.2e+20}, "with_1e20_defects_per_cm3": {"fall_at_300_K_percent": 22, "added_thermal_resistivity_at_300_K_m_K_per_kW": 6.1, "conductivity_at_300_K_with_part_of_the_scattering_W_per_m_K": {"the change of mass alone": 42.5, "the change of the bonds alone": 36.2}, "other_conductivities_W_per_m_K": {"across c, at 300 K": {"pure": 41.5, "with_defects": 32.9}, "along c, at 300 K": {"pure": 59.2, "with_defects": 44.6}, "at 200 K": {"pure": 80.8, "with_defects": 55.5}, "at 400 K": {"pure": 33.2, "with_defects": 27.5}, "at 600 K": {"pure": 20.8, "with_defects": 18.3}, "with boundaries that limit free paths to 20 nm, at 300 K": {"pure": 12.1, "with_defects": 10.3}, "with boundaries that limit free paths to 100 nm, at 300 K": {"pure": 23.9, "with_defects": 18.6}, "with boundaries that limit free paths to 1000 nm, at 300 K": {"pure": 37.8, "with_defects": 28.4}}, "below_which_half_of_the_heat_is_carried_by_relaxation_times_at_300_K": {"frequency_THz": {"pure": 3.1}, "free_path_nm": {"pure": 80}}, "mean_scattering_rates_of_phonons_at_300_K_per_ns": {"1.5 THz": {"by_the_defects": 0.78, "by_their_mass_alone": 0.25, "by_their_bonds_alone": 0.97, "in_the_pure_crystal": 15}, "2 THz": {"by_the_defects": 20, "by_their_mass_alone": 0.82, "by_their_bonds_alone": 82, "in_the_pure_crystal": 26}, "3 THz": {"by_the_defects": 33, "by_their_mass_alone": 5.1, "by_their_bonds_alone": 53, "in_the_pure_crystal": 52}, "4 THz": {"by_the_defects": 52, "by_their_mass_alone": 23, "by_their_bonds_alone": 66, "in_the_pure_crystal": 90}, "6 THz": {"by_the_defects": 61, "by_their_mass_alone": 46, "by_their_bonds_alone": 45, "in_the_pure_crystal": 170}, "8 THz": {"by_the_defects": 120, "by_their_mass_alone": 38, "by_their_bonds_alone": 100, "in_the_pure_crystal": 230}}}, "the_guest's_neighbours": [{"to": "4 O", "stretching_constant_eV_per_Å2": 3.3}, {"to": "2 O", "stretching_constant_eV_per_Å2": 1.0}], "Sn's_neighbours_in_the_pure_crystal": [{"to": "6 O", "distance_Å": 2.07, "stretching_constant_eV_per_Å2": 7.8}], "principal_stiffnesses_against_moving_that_atom_alone_eV_per_Å2": {"V": [16.0, 16.3, 26.1], "Sn in the pure crystal": [20.3, 25.1, 33.6]}}, "HSE06": {"mean_conductivity_at_300_K_without_free_carriers_W_per_m_K": {"pure": 47.9, "1e17 per cm³": 47.9, "1e18 per cm³": 47.7, "1e19 per cm³": 46.0, "1e20 per cm³": 36.4, "1e21 per cm³": 17.3}, "defects_per_cm3_that_lower_it_by": {"a tenth": 2.9e+19, "half": 4.4e+20}, "with_1e20_defects_per_cm3": {"fall_at_300_K_percent": 24, "added_thermal_resistivity_at_300_K_m_K_per_kW": 6.6, "conductivity_at_300_K_with_part_of_the_scattering_W_per_m_K": {"the change of mass alone": 43.2, "the change of the bonds alone": 35.2}, "other_conductivities_W_per_m_K": {"across c, at 300 K": {"pure": 41.7, "with_defects": 32.3}, "along c, at 300 K": {"pure": 60.4, "with_defects": 44.5}, "at 200 K": {"pure": 82.1, "with_defects": 54.4}, "at 400 K": {"pure": 33.6, "with_defects": 27.4}, "at 600 K": {"pure": 21.0, "with_defects": 18.3}, "with boundaries that limit free paths to 20 nm, at 300 K": {"pure": 12.4, "with_defects": 10.4}, "with boundaries that limit free paths to 100 nm, at 300 K": {"pure": 24.1, "with_defects": 18.6}, "with boundaries that limit free paths to 1000 nm, at 300 K": {"pure": 38.1, "with_defects": 28.2}}, "below_which_half_of_the_heat_is_carried_by_relaxation_times_at_300_K": {"frequency_THz": {"pure": 3.1}, "free_path_nm": {"pure": 83}}, "mean_scattering_rates_of_phonons_at_300_K_per_ns": {"1.5 THz": {"by_the_defects": 1.6, "by_their_mass_alone": 0.24, "by_their_bonds_alone": 1.4, "in_the_pure_crystal": 14}, "2 THz": {"by_the_defects": 4.7, "by_their_mass_alone": 0.8, "by_their_bonds_alone": 6.1, "in_the_pure_crystal": 25}, "3 THz": {"by_the_defects": 42, "by_their_mass_alone": 4.9, "by_their_bonds_alone": 100, "in_the_pure_crystal": 51}, "4 THz": {"by_the_defects": 67, "by_their_mass_alone": 22, "by_their_bonds_alone": 79, "in_the_pure_crystal": 90}, "6 THz": {"by_the_defects": 56, "by_their_mass_alone": 46, "by_their_bonds_alone": 48, "in_the_pure_crystal": 170}, "8 THz": {"by_the_defects": 110, "by_their_mass_alone": 32, "by_their_bonds_alone": 95, "in_the_pure_crystal": 220}}}, "lowest_resonance": {"frequency_THz": 0.83}, "the_guest's_neighbours": [{"to": "4 O"}, {"to": "2 O", "stretching_constant_eV_per_Å2": -0.3}], "Sn's_neighbours_in_the_pure_crystal": [{"to": "6 O", "distance_Å": 2.06, "stretching_constant_eV_per_Å2": 7.6}], "principal_stiffnesses_against_moving_that_atom_alone_eV_per_Å2": {"V": [15.0, 15.3, 25.7], "Sn in the pure crystal": [20.4, 24.5, 33.9]}}, "PBEsol": {"mean_conductivity_at_300_K_without_free_carriers_W_per_m_K": {"pure": 38.6, "1e17 per cm³": 38.6, "1e18 per cm³": 38.5, "1e19 per cm³": 37.2, "1e20 per cm³": 29.8, "1e21 per cm³": 14.9}, "defects_per_cm3_that_lower_it_by": {"a tenth": 3.2e+19, "half": 4.9e+20}, "with_1e20_defects_per_cm3": {"fall_at_300_K_percent": 23, "added_thermal_resistivity_at_300_K_m_K_per_kW": 7.7, "conductivity_at_300_K_with_part_of_the_scattering_W_per_m_K": {"the change of mass alone": 34.9, "the change of the bonds alone": 29.5}, "other_conductivities_W_per_m_K": {"across c, at 300 K": {"pure": 33.7, "with_defects": 26.6}, "along c, at 300 K": {"pure": 48.3, "with_defects": 36.2}, "at 200 K": {"pure": 65.4, "with_defects": 44.4}, "at 400 K": {"pure": 27.1, "with_defects": 22.4}, "at 600 K": {"pure": 16.9, "with_defects": 14.9}, "with boundaries that limit free paths to 20 nm, at 300 K": {"pure": 10.9, "with_defects": 9.26}, "with boundaries that limit free paths to 100 nm, at 300 K": {"pure": 20.7, "with_defects": 16.1}, "with boundaries that limit free paths to 1000 nm, at 300 K": {"pure": 31.4, "with_defects": 23.5}}, "below_which_half_of_the_heat_is_carried_by_relaxation_times_at_300_K": {"frequency_THz": {"pure": 3.0}, "free_path_nm": {"pure": 68}}, "mean_scattering_rates_of_phonons_at_300_K_per_ns": {"1.5 THz": {"by_the_defects": 2.6, "by_their_mass_alone": 0.29, "by_their_bonds_alone": 36, "in_the_pure_crystal": 19}, "2 THz": {"by_the_defects": 35, "by_their_mass_alone": 1.0, "by_their_bonds_alone": 12, "in_the_pure_crystal": 33}, "3 THz": {"by_the_defects": 40, "by_their_mass_alone": 7.5, "by_their_bonds_alone": 65, "in_the_pure_crystal": 65}, "4 THz": {"by_the_defects": 46, "by_their_mass_alone": 29, "by_their_bonds_alone": 62, "in_the_pure_crystal": 110}, "6 THz": {"by_the_defects": 67, "by_their_mass_alone": 34, "by_their_bonds_alone": 54, "in_the_pure_crystal": 170}, "8 THz": {"by_the_defects": 150, "by_their_mass_alone": 60, "by_their_bonds_alone": 130, "in_the_pure_crystal": 310}}}, "lowest_resonance": {"frequency_THz": 1.8}, "the_guest's_neighbours": [{"to": "4 O"}, {"to": "2 O", "stretching_constant_eV_per_Å2": 0.6}], "Sn's_neighbours_in_the_pure_crystal": [{"to": "6 O", "distance_Å": 2.07, "stretching_constant_eV_per_Å2": 7.3}], "principal_stiffnesses_against_moving_that_atom_alone_eV_per_Å2": {"V": [14.8, 14.8, 24.7], "Sn in the pure crystal": [18.6, 22.7, 31.2]}}}, "structure": {"host": {"cell_in_Å": {"r²SCAN": {"a": 4.765, "c": 3.207}, "HSE06": {"a": 4.756, "c": 3.194}, "PBEsol": {"a": 4.772, "c": 3.216}}, "sites_in_r²SCAN": [["Sn", "2a", 0.0, 0.0, 0.0], ["O", "4f", 0.3058, 0.3058, 0.0]], "starting_structure": "a measured one from the Crystallography Open Database"}, "the_guest's_place_in_r²SCAN_as_fractions_of_the_cell": [0.0, 0.0, 0.0], "nearby_atoms_in_r²SCAN_in_Å_from_the_guest_with_x_along_a_and_y_in_the_plane_of_a_and_b": [["V", 0.0, 0.0, 0.0], ["O", 0.88, -0.88, 1.44], ["O", -0.88, 0.88, 1.44], ["O", 0.88, -0.88, -1.44], ["O", -0.88, 0.88, -1.43], ["O", 1.38, 1.38, 0.0], ["O", -1.38, -1.38, 0.0], ["Sn", 0.0, 0.0, 3.17], ["Sn", 0.0, 0.0, -3.17]]}, "notes": {"on all the methods": ["These values are for this defect alone, spread at random, with no clusters or precipitates. The higher concentrations may be far more than the crystal can dissolve.", "A charged defect comes with free carriers or with other defects that balance its charge, and their own scattering is left out, as is any heat that carriers conduct. For a shallow dopant, the free carriers can scatter more than the dopant does.", "The charge's pull on the ions is included only within the supercell. In 16 tests in r²SCAN, carrying it on to 11 Å by Coulomb's law typically raised the added resistivity by about 10% (from −4 to +21%), so it's probably a little low here, unless other charges screen that pull. The rates at the lowest frequencies typically rose by half, and at most nearly threefold, while some others fell. In 56 more tests it moved the lowest resonance by over 10% in about a tenth, and at most by a factor of two.", "Spin–orbit coupling is left out.", "In r²SCAN, the added resistivity at 1e20 per cm³ changes by 1.9% without the finest mesh of wavevectors, by relaxation times, and by 33% if the second neighbours' own force constants come from the strain alone. So the change in the bonds reaches far, and some of it probably lies beyond the atoms that were moved.", "The pure crystal's own force constants and scattering rates were calculated once beforehand, in 563 core-hours, which the runs below leave out.", "VASP prints its BRMIX warning once in a charged cell's first, rough run, since that starts from neutral atoms' density. That one is harmless."], "on HSE06": ["The guest is held so loosely that it would move by 0.21 Å (root mean square) along its softest direction at 300 K, against 0.09 Å in the pure crystal. Harmonic force constants describe that poorly, so these values are rough."]}, "run_times": ["r²SCAN relaxation in VASP (72 atoms): 835 s on 16 vCPUs (Intel Xeon).", "r²SCAN force constants in VASP (72 atoms): 1,936 s on 16 vCPUs (AMD EPYC).", "the change in the force constants, and the supercell's stability, 4 runs: 1 to 2 s each on 4 vCPUs (AMD EPYC, Intel Xeon).", "r²SCAN relaxation in VASP (192 atoms): 4,347 s on 32 vCPUs (AMD EPYC).", "r²SCAN force constants in VASP, 3 runs (192 atoms): 3,682 to 4,565 s each on 32 vCPUs (AMD EPYC, Intel Xeon).", "the T-matrix, and the Boltzmann equation in phono3py, 3 runs: 305 to 313 s each on 16 vCPUs (AMD EPYC).", "the scattering's phase shifts, for any resonances, 3 runs: 63 to 92 s each on 16 vCPUs (AMD EPYC).", "HSE06 relaxation in VASP (72 atoms): 612 s on 32 vCPUs (Intel Xeon).", "HSE06 force constants in VASP, 3 runs (72 atoms): 1,560 to 2,920 s each on 32 vCPUs (AMD EPYC, Intel Xeon).", "PBEsol relaxation in VASP (72 atoms): 317 s on 16 vCPUs (Intel Xeon).", "PBEsol force constants in VASP (72 atoms): 756 s on 16 vCPUs (AMD EPYC)."]}